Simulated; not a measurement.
{"formula": "Rb5HCl4", "space_group": "Immm", "property": "orbital make-up of the electronic states", "method": {"name": "r²SCAN+rVV10, with Löwdin's projections of the states", "program": "our DFT code", "known_error": "In our tests on 61 crystals, our DFT code and VASP agreed within 0.05 eV on a centre and 1 point on a share nine times in ten, but another choice of orbitals often changes a share by 10 to 60% of itself, and typically moves a centre by 0.1 eV, or by 0.3 for an early metal's d and 0.7 for a metal's p."}, "notes": ["Our DFT code projects the states on free atoms' orbitals, made orthogonal by Löwdin's method, and our own script averages over energy, so counts and shares are approximate.", "A shell's centre is the mean energy of the middle 80% of its filled states, over all its element's atoms, and its marks are the means around their 10% and 90% points. Its count includes its share of the bonds, so a formally empty shell has one too.", "Energies are from the valence-band top, and states are counted down to −12 eV, or −17 for Rb 4p and Cl 3p. A shell may have gaps between its marks, so its centre is a mean and needn't be a level. Weight in a distant band can pull a mark far out, and the centre too.", "The shares of the highest filled and the lowest empty state are means over any states that are degenerate with them. Those within 0.3 eV can differ, since a flatter band nearby can outweigh that state.", "These states are calculated without spin–orbit coupling, which would split Rb 4p.", "The remaining notes are on the crystal's structure and ground state.", "The gap in r²SCAN+rVV10 is typically 20 to 30% too narrow, by our tests."], "caution": "Some of these results are doubtful; see the notes after them.", "structure": {"cell": {"a": 4.548, "b": 6.491, "c": 22.847}, "sites": [["Rb", "2a", 0, 0, 0], ["Rb", "4i", 0, 0, 0.2022], ["Rb", "4i", 0, 0, 0.4088], ["H", "2d", 0.5, 0, 0.5], ["Cl", "4j", 0.5, 0, 0.0999], ["Cl", "4j", 0.5, 0, 0.3048]], "relaxed_in": "r²SCAN+rVV10", "starting_structure": "a calculated one from the Alexandria database"}, "values": {"filled_shells": {"Rb 4p": {"electrons_per_atom": 6.0, "centre_eV": -10.34, "lower_mark_eV": -10.5, "upper_mark_eV": -10.2}, "H 1s": {"electrons_per_atom": 1.6, "centre_eV": -0.21, "lower_mark_eV": -0.4, "upper_mark_eV": -0.1}, "Cl 3p": {"electrons_per_atom": 5.8, "centre_eV": -2.53, "lower_mark_eV": -2.9, "upper_mark_eV": -2.3}}, "shares_within_0.3_eV_of_the_valence_band_top_percent": {"H 1s": 81, "Cl 3p": 2, "the rest": 17}, "shares_within_0.3_eV_of_the_conduction_band_bottom_percent": {"H 1s": 4, "Cl 3p": 2, "the rest": 94}, "shares_of_the_highest_filled_state_percent": {"H 1s": 95, "the rest": 5}, "shares_of_the_lowest_empty_state_percent": {"Cl 3p": 2, "the rest": 98}}, "ground_state": {"method": "r²SCAN+rVV10", "program": "our DFT code", "energy_above_hull_meV_per_atom": 13, "magnetic_order": "none"}, "notes_on_the_results": {"notes": ["The highest energy at which Rb 4p holds most of the states is −10.19 eV, and the next band begins 7.10 eV above that.", "The rest of the states lies in shells that aren't named, such as most elements' outer s, or in no orbital, as between the atoms. At the conduction-band bottom it is so large that the named shells are a poor description. Most metals' empty p shells aren't projected on, so their neighbours' counts and shares take in part of that weight."]}, "run_times": {"this_property": ["Our DFT code, r²SCAN+rVV10 single point with density of states (10 atoms, 6×6×6 k-mesh, 13×13×13 k-mesh for the density of states): 60 s on 16 vCPUs (Intel Xeon)."]}}